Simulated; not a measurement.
{"property": "adsorption energy", "adsorbate": "Hf(NMe2)4", "adsorbate_name": "tetrakis(dimethylamido)hafnium", "adsorbate_formula": "C8H24HfN4", "surface": "bare MgO(100)", "series": ["Adsorption of compounds of Hf on bare MgO(100), changing the ligands", "Adsorption of the compounds M(NMe2)4 on bare MgO(100), changing the central atom M", "Adsorption of Hf(NMe2)4 on bare oxides, changing the oxide"], "definition": "The energy of the slab with one adsorbate, less those of the relaxed clean slab and the free adsorbate, so that a negative one means binding. It has no zero-point, thermal or spin–orbit term.", "method": "Plane-wave PAW DFT, with a dipole correction and Gaussian smearing of 0.01 eV, extrapolated to none. r²SCAN+rVV10 relaxed the slabs at a cutoff of 570 eV with the Γ point. rev-vdW-DF2, RPBE-D3, HSE06-D3 and ωB97M-V are self-consistent single points on those structures, at 510 eV (570 for ωB97M-V). D3 is the dftd3 library's, with zero damping for RPBE and Becke–Johnson damping for HSE06. The free adsorbate is in a box, at Γ, relaxed from a conformer that the learned potential OrbMol chose. The DFT code's cutoffs are the middle of a smooth edge, and its single points have its search for lower electronic states. The slab's runs have no spin, and that with the adsorbate was tested for a magnetic state.", "slab": "The slab was cut from the bulk crystal, with 3 planes, of which the lowest is held. Its back is bare and relaxed. Its cell has 48 Mg and 48 O, and one adsorbate on one side, which is 0.71 per nm².", "search": "The learned potential PET-MAD with D3 and another learned potential proposed poses from 240 starts and 48 further moves. DFT took a few steps in 9 trials, and went on to relax 4. The search was for the whole molecule, and didn't look for its reactions, whose products may lie much lower. Starts were put in contact, so a barrier may lie between the gas and a structure here.", "known_errors": "Against 25 measured energies of small molecules on bare MgO, TiO₂ and ZnO, r²SCAN+rVV10 passed our check. It missed them by 0.12 eV on average (20% of their mean), always binding too strongly, and changes between like cases by 0.08 eV (23%). The other methods' errors in the energies were 9% in rev-vdW-DF2, 17% in RPBE-D3, 24% in HSE06-D3 and 19% in ωB97M-V. None of those adsorbates had Hf, so this case counts as unchecked. In 76 adsorptions of molecules on silicon and, less often, its oxide and nitride, mostly weak ones, the mean differences from our values corrected to CCSD(T) were 8% (0.05 eV) for r²SCAN+rVV10, 10% for rev-vdW-DF2, 12% for ωB97M-V, 15% for RPBE-D3 and 17% for HSE06-D3. In 70 random cases, two searches that were at least as thorough as this one differed by over 0.05 eV in five (by up to 1.2 eV, or about 50%), and in a sixth only one of them found a minimum with the molecule whole. So a lower structure is missed in a few per cent or more. In 25 cases, 1.3 to 2 times the area moved the energy by 0.02 eV on average (1%), and 0.19 at most. In 27 cases on nine crystalline faces, a slab half as thick again moved it by 0.01 eV on average (1%) and 0.08 at most, but on rutile TiO₂(110) the thickness moved it by up to 0.3 eV (12%).", "adsorption_energy_eV": {"r²SCAN+rVV10": -1.88, "rev-vdW-DF2": -1.4, "RPBE-D3": -2.06, "HSE06-D3": -2.34, "ωB97M-V": -2.02}, "agreement": "The 5 functionals agree on the sign. They span 0.94 eV, or 50% of r²SCAN+rVV10's value.", "log10_of_the_desorption_rate_per_s": {"about": "Only an estimate, which takes the binding energy for the barrier. Its prefactor of 1e16 per second is assumed, and could be off by two or three powers of ten. Each 0.1 eV of error in the energy is about another, and r²SCAN+rVV10 mostly binds too strongly, so the true rate is probably higher, and may lie outside the range. A reaction may come first.", "150 °C": {"r²SCAN+rVV10": -6, "range_over_the_functionals": [-12, -1]}, "300 °C": {"r²SCAN+rVV10": -1, "range_over_the_functionals": [-5, 4]}}, "in_r²SCAN+rVV10": {"geometry": {"about": "A bond here is a distance within 0.4 Å of the sum of two covalent radii, or 0.3 Å with H.", "binding": "Its Hf is bonded to 1 O of the surface; 3 of its N are each bonded to 1 Mg of the surface.", "bonds_to_the_surface": {"adsorbate Hf (which had bonds to 4 N) to surface O (which had bonds to 5 Mg)": {"ang": [2.23], "bond_index_ICOBI": [0.54]}, "adsorbate N (which had bonds to 2 C and 1 Hf) to surface Mg (which had bonds to 5 O)": {"ang": [2.29, 2.34, 2.42], "bond_index_ICOBI": [0.11, 0.11, 0.07]}}, "height_of_its_lowest_N_over_the_outermost_Mg_and_O_ang": 2.42, "its_most_changed_bonds_free_and_adsorbed_ang": {"Hf–N": [[2.034, 2.149], [2.034, 2.149], [2.035, 2.088], [2.034, 2.07]], "C–N": [[1.445, 1.462], [1.445, 1.461], [1.445, 1.458], [1.449, 1.46]]}, "largest_move_in_the_slab_but_for_H_ang": {"O": 0.39}, "shortest_distance_to_its_periodic_images_ang": 4.46}, "parts_of_the_energy_eV": {"straining_the_slab": 0.75, "straining_the_adsorbate": 1.44, "between_its_periodic_images_without_the_slab": -0.02, "joining_the_two_in_those_shapes": -4.05}, "rVV10's_term_within_the_whole_eV": -0.9, "bader_charges_e": {"net_on_the_adsorbate's_atoms": -0.23, "at_its_closest_bonds_before_and_after": {"adsorbate Hf (which had bonds to 4 N)": [2.4, 2.46], "surface O (which had bonds to 5 Mg)": [-1.74, -1.65], "adsorbate N (which had bonds to 2 C and 1 Hf)": [-1.27, -1.28], "surface Mg (which had bonds to 5 O)": [1.74, 1.75]}}, "dipole_of_the_free_adsorbate_debye": 0.01, "shift_of_the_vacuum_level_on_adsorption_eV": 0.0, "other_relaxed_structures": [{"binding": "Its Hf is bonded to 1 O of the surface; 2 of its N are each bonded to 1 Mg of the surface.", "closest_bonds": ["adsorbate Hf (which had bonds to 4 N) to surface O (which had bonds to 5 Mg), 2.06 Å", "adsorbate N (which had bonds to 2 C and 1 Hf) to surface Mg (which had bonds to 5 O), 2.22 Å"], "energy_from_the_same_zero_eV": -1.83}], "structure": {"about": "In Å, from the slab's nearest atom, with z along the outward normal.", "cell_ang": [[11.866, 0.0, 0.0], [0.0, 11.866, 0.0], [0.0, 0.0, 28.0]], "adsorbate": ["Hf 0.37 0.34 2.17", "C 0.29 -2.83 2.43", "N 1.11 -1.68 2.07", "C 2.38 -1.81 2.79", "H 0.72 -3.77 2.05", "H 0.22 -2.94 3.52", "H -0.72 -2.76 2.02", "H 2.23 -1.88 3.88", "H 3.03 -0.97 2.60", "H 2.91 -2.71 2.46", "C -1.99 2.35 2.78", "N -1.62 1.14 2.05", "C -2.52 0.08 2.47", "H -1.81 2.24 3.87", "H -1.42 3.21 2.43", "H -3.05 2.58 2.63", "H -2.18 -0.91 2.12", "H -3.53 0.20 2.06", "H -2.59 0.02 3.56", "C -0.43 -0.70 5.02", "N 0.34 0.27 4.26", "C 1.07 1.10 5.19", "H -1.01 -1.36 4.38", "H -1.14 -0.20 5.71", "H 0.22 -1.33 5.65", "H 1.70 1.82 4.67", "H 0.40 1.66 5.86", "H 1.74 0.50 5.83", "C 3.25 1.61 2.33", "N 1.83 1.80 2.02", "C 1.46 3.17 2.35", "H 3.61 0.68 1.88", "H 3.83 2.44 1.92", "H 3.44 1.58 3.41", "H 0.45 3.40 2.02", "H 1.54 3.38 3.43", "H 2.15 3.87 1.85"], "nearest_atoms_of_the_slab": ["O 0.00 0.00 0.00", "Mg -1.57 1.50 -0.21", "Mg 1.48 -1.56 -0.23", "Mg 1.55 1.56 -0.37", "O 2.96 -0.01 -0.38", "Mg 1.46 4.46 -0.45", "O -0.02 2.98 -0.38", "O -3.00 -0.03 -0.45", "O -0.05 -2.98 -0.46", "O 2.99 3.00 -0.46", "Mg 4.45 1.49 -0.45", "Mg 1.46 -4.46 -0.45", "Mg -1.54 -1.52 -0.45", "O 2.96 -3.00 -0.39", "Mg -4.48 1.48 -0.45", "O -3.01 2.98 -0.39", "Mg -1.51 -4.46 -0.45", "Mg -1.51 4.45 -0.44", "O 2.95 5.93 -0.40", "O 5.91 2.96 -0.40", "Mg -4.48 -1.49 -0.45", "Mg 4.44 4.45 -0.46", "Mg 4.43 -1.49 -0.44", "O 5.91 0.00 -0.39", "O -2.99 -2.98 -0.39", "O -0.02 -5.94 -0.40", "Mg 4.43 -4.46 -0.44", "Mg -4.47 4.45 -0.44"]}}, "orbital_levels_from_the_vacuum_eV": {"about": "A thin slab's edges differ from a thick crystal's, and may be those of either face. An empty level within 1.2 eV of the vacuum is left out.", "r²SCAN+rVV10": {"clean_slab_over_the_whole_zone": {"highest_filled": -5.45, "lowest_empty": -1.36}, "free_adsorbate": {"highest_filled": -4.74}, "with_the_adsorbate_on_the_mesh": {"highest_filled": -4.47, "lowest_empty": -1.32, "shares_of_those_on_the_adsorbate": [0.98, 0.19]}}, "HSE06": {"clean_slab_over_the_whole_zone": {"highest_filled": -6.1, "lowest_empty": -1.22}, "free_adsorbate": {"highest_filled": -5.38}, "with_the_adsorbate_on_the_mesh": {"highest_filled": -5.07, "shares_of_those_on_the_adsorbate": [0.98]}}}, "runs_below": "They are those on the slab with its adsorbate, and any that ran out of memory. The references' had like inputs, and are left out with their warnings. The first steps were stopped after six on purpose, which the DFT code can call a failure.", "run_times": ["run in the DFT code that needed more memory: 73 s on 8 vCPUs (AMD EPYC).", "relaxations with a learned potential, and not DFT (133 atoms): 45 s on one shared H100.", "search for poses with the learned potential PET-MAD-S 1.6.0 and D3 (133 atoms): 2,472 s on 16 vCPUs (AMD EPYC).", "r²SCAN+rVV10 first steps from several poses in the DFT code, 3 runs (133 atoms): 133 to 601 s each on 8 vCPUs (AMD EPYC).", "r²SCAN+rVV10 relaxation, 4 runs (133 atoms): 47 to 328 s each on 8 vCPUs (AMD EPYC).", "r²SCAN+rVV10 single point, 2 runs (133 atoms): 178 to 286 s each on 8 vCPUs (AMD EPYC).", "rev-vdW-DF2 and RPBE single points (133 atoms): 51 s on 8 vCPUs (AMD EPYC).", "HSE06 single point (133 atoms): 20 s on one H200.", "ωB97M-V single point (133 atoms): 22 s on one H200."]}